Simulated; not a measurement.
{"formula": "AcVGe3", "space_group": "P6_3/mmc", "property": "a calculation that gave no result", "of": {"calculation": "a search for hops corrected by DFT", "settings": {"ion": "Ge", "by": "interstitial", "directions": 3}}, "method": {"name": "a search for hops corrected by DFT, for the crystal as relaxed in r²SCAN", "program": "UPET 0.3.1, and the DFT code"}, "notes": ["The remaining notes are on the crystal's structure and ground state.", "r²SCAN can give a metal moments that are too large, or that the real one lacks, and can choose the wrong order."], "structure": {"cell": {"a": 6.36, "c": 5.964}, "sites": [["Ac", "2c", "1/3", "2/3", 0.25], ["V", "2a", 0, 0, 0], ["Ge", "6h", 0.8028, 0.6056, 0.25]], "relaxed_in": "r²SCAN", "starting_structure": "a calculated one from the Alexandria database"}, "ground_state": {"method": "r²SCAN", "program": "dft", "energy_above_hull_meV_per_atom": 0, "magnetic_order": "antiferromagnetic"}, "notes_on_the_results": {"notes": ["No barrier is given for interstitial Ge in all three directions, since DFT didn't settle the saddle in 10 steps from the learned potential's structure. The search ran in the learned potential PET-OMat, in a supercell of 60 atoms that repeats every 11.0 Å, with the crystal's lattice held. The interstitial is neutral, since the crystal is a metal. As the potential relaxes it in this supercell, without DFT, the interstitial can rest in several forms. Form A is at (0.07, 0.27, 0.09), with 1 V at 2.30 Å and 3 Ge at 2.35 to 2.52 Å. Form B, which is 0.04 eV higher, is at (0.00, 0.42, 0.00), with 4 Ge at 2.47 to 2.61 Å, 1 V at 2.55 Å and 2 Ac at 2.85 Å. Form C, which is 0.05 eV higher, is a pair of Ge atoms 2.33 Å apart that share one Ge site. Form D, which is 0.08 eV higher, is at (0.67, 0.33, 0.15), with 3 Ge at 2.33 Å and 2 Ac at 2.93 to 3.33 Å. In r²SCAN, form C is the lowest, and form A is 0.01 eV higher, form B is 0.02 eV higher and form D is 0.42 eV higher. Energies are counted from the interstitial's lowest form, and the potential's values, in the same supercell, are in brackets. Those values, all of the potential's other figures below and the lengths of the hops come from structures that the potential relaxed and DFT didn't. The potential's figures are counted from its own lowest form, which it puts 0.05 eV below the one that is lowest in r²SCAN. The interstitial's hops calculated in r²SCAN are one from form B to form B, of 0.98 Å along a, with its saddle at 0.07 eV (0.17); one from form C to form B, in which 2 atoms move together, by 1.37 and 0.79 Å, at 0.08 eV (0.11); one from form C to form C, in which 2 atoms move together, by 0.81 and 0.81 Å, at 1.19 eV (0.16). DFT's steps broke off before they had settled the saddle at 1.19 eV, so that energy is only the last step's, and is no result. The potential's own energies, on structures that it relaxed and DFT didn't, give 0.17 eV in this supercell. Taken as they stand, DFT's give a path in all three directions at 1.19 eV. That figure comes from a run that broke down, so it is no result. In the supercell the potential has 0.11 eV for the saddle that limits its own easiest path, and on the same structures, with no atom moved, a second potential, MACE-MPA-0, has −0.21 eV."]}, "run_times": {"this_calculation": ["The learned potential PET-OMat, relaxations and nudged elastic bands for an interstitial's hops, then single points of the smaller cell in MACE-MPA-0 (61 atoms, at least 9 paths, minima and saddles relaxed again with 181 atoms): 49 min on 16 vCPUs (AMD EPYC).", "The learned potential PET-OMat, finite-difference Hessian to precondition DFT's steps, 7 runs (61 atoms): 31 to 35 s each on 4 vCPUs, summing to 3.9 min.", "r²SCAN single point, 11 runs (61 atoms, 4×4×4 k-mesh, spin-polarised): 23 to 38 min each on 32 vCPUs (Intel Xeon), summing to 5.7 h.", "r²SCAN single point, 24 runs (61 atoms, 4×4×4 k-mesh, spin-polarised): 40 min to 2.6 h each on 16 vCPUs, summing to 39 h.", "Together these used 822 vCPU-hours."]}}